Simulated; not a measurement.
{"formula": "C6H8N4O4", "space_group": "Cc", "property": "Bader charges", "method": {"name": "r²SCAN+rVV10, with Bader's analysis of the density", "program": "our DFT code", "known_error": "In our tests on over 100 crystals, our DFT code's and VASP's mean charges of an element differed by 0.01 e in the median, and by about 0.3 e at most, in perchlorates, where our DFT code's match a calculation with all the electrons."}, "notes": ["Sites are numbered by element in the order of the structure's list, and are given only where an element's atoms differ by 0.05 e or more.", "A Bader charge is not an oxidation state: in a salt it's usually smaller, and in an alloy it also counts how the atoms share the space.", "Our own script averages the atoms' charges, and gives any maximum of the density on a bond between two like atoms of a non-metal or metalloid to those atoms.", "The remaining notes are on the crystal's structure and ground state.", "In a crystal of molecules, the gap in r²SCAN+rVV10 was typically 35 to 45% narrower than by G₀W₀ in our tests."], "caution": "The crystal's structure or ground state is in some doubt; see the notes after the results.", "values": {"mean_charges_e": {"C": 0.42, "H": 0.33, "O": -0.75, "N": -0.54}, "charges_of_unlike_sites_e": {"C1": -0.02, "C2": 0.02, "C3": 0.01, "C4": 0.48, "C5": 1.56, "C6": 0.49, "H1": 0.43, "H2": 0.14, "H3": 0.45, "H4": 0.18, "H5": 0.51, "H6": 0.19, "H7": 0.17, "H8": 0.55, "O1": -0.57, "O2": -1.23, "O3": -0.6, "O4": -0.59, "N1": -0.73, "N2": 0.87, "N3": -0.94, "N4": -1.37}, "mean_basin_volumes_Å3": {"C": 9.2, "H": 3.7, "O": 15.4, "N": 11.1}}, "structure": {"cell": {"a": 6.228, "b": 15.57, "c": 7.908, "beta": 94.8}, "sites": [["C", "4a", 0, 0.0085, 0], ["C", "4a", 0.0303, 0.0801, 0.4947], ["C", "4a", 0.1499, 0.0625, 0.9325], ["C", "4a", 0.2054, 0.1125, 0.4203], ["C", "4a", 0.3108, 0.4592, 0.5878], ["C", "4a", 0.3212, 0.0266, 0.8581], ["H", "4a", -0.0017, 0.3084, 0.5618], ["H", "4a", 0.1375, 0.1319, 0.9361], ["H", "4a", 0.1673, 0.2915, 0.728], ["H", "4a", 0.2434, 0.1801, 0.4127], ["H", "4a", 0.3197, 0.3413, 0.4661], ["H", "4a", 0.4413, 0.064, 0.8005], ["H", "4a", 0.4193, 0.3767, 0.05], ["H", "4a", 0.4666, 0.0863, 0.2861], ["O", "4a", 0.1067, 0.2744, 0.0264], ["O", "4a", 0.2139, 0.4925, 0.1784], ["O", "4a", 0.3164, 0.291, 0.2566], ["O", "4a", 0.4687, 0.2085, 0.7682], ["N", "4a", 0.1002, 0.3385, 0.6507], ["N", "4a", 0.1293, 0.286, 0.1827], ["N", "4a", 0.2669, 0.3755, 0.5656], ["N", "4a", 0.3439, 0.0589, 0.3531]], "relaxed_in": "r²SCAN+rVV10", "starting_structure": "a measured one from the Crystallography Open Database"}, "ground_state": {"method": "r²SCAN+rVV10", "program": "our DFT code", "energy_above_hull_meV_per_atom": 383, "magnetic_order": "none"}, "notes_on_the_results": {"notes": ["The remaining notes are on the crystal's structure and ground state.", "Its volume ends 6% smaller than in the measured structure from which it began. The calculation leaves out thermal and zero-point expansion.", "Another structure of this formula, a measured one (COD 2100163) in space group C2/c, made of separate C₃H₄O₂N₂ molecules, lies 289 meV per atom below the crystal."]}, "run_times": {"this_property": ["Our DFT code, r²SCAN+rVV10 single point with Bader charges (44 atoms, 108 k-points): 44 s on 16 vCPUs (Intel Xeon)."]}}